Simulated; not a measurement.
{"formula": "TaRh3Al2", "space_group": "P4/mmm", "property": "plasma frequency and Fermi velocity", "method": {"name": "r²SCAN", "program": "The DFT code and BoltzTraP2 26.3.1", "known_error": "In our tests on 28 metals, its plasma frequencies missed the measured ones by 13% in the median and were mostly too high, most of all in the magnets Fe and FeSn, at 1.7 and 2.6 times the measured."}, "notes": ["BoltzTraP2 interpolated the bands from 243 irreducible k-points. The sums over the Fermi surface are at 300 K, without spin–orbit coupling. The plasma frequency is Drude's, unscreened. All electrons are taken to have one mean free path λ, which isn't calculated. Correlations that make electrons heavier are left out."], "values": {"plasma_frequency_eV": 5.37, "rms_fermi_velocity_1e5_m_per_s": 7.28, "resistivity_times_mean_free_path_1e-16_ohm_m2": 12.8, "lowest_plasma_frequency_eV": 5.12, "highest_plasma_frequency_eV": 5.49, "resistivity_times_mean_free_path_along_best_axis_1e-16_ohm_m2": 11.5, "resistivity_times_mean_free_path_along_worst_axis_1e-16_ohm_m2": 16.5}, "structure": {"cell": {"a": 2.902, "c": 9.961}, "sites": [["Ta", "1a", 0, 0, 0], ["Rh", "1d", 0.5, 0.5, 0.5], ["Rh", "2h", 0.5, 0.5, 0.1914], ["Al", "2g", 0, 0, 0.3439]], "relaxed_in": "r²SCAN", "starting_structure": "a calculated one from the Open Quantum Materials Database"}, "ground_state": {"method": "r²SCAN", "program": "dft", "energy_above_hull_meV_per_atom": 0, "magnetic_order": "none"}, "notes_on_the_results": {"notes": ["The plasma frequency is 5.49 eV in the ab plane and 5.12 along c, with a root mean square of 5.37. On their own k-mesh, these sums have 0.29 states per eV and atom at the Fermi level.", "The resistivity times λ is 11.5 × 10⁻¹⁶ Ω m² in the ab plane and 16.5 along c, with a harmonic mean of 12.8."]}, "run_times": {"this_property": ["r²SCAN single point with band energies, 3 runs (6 atoms, 512 k-points): from 10 s (bands at 98 k-points) to 15 s (bands at 243 k-points) on 4 vCPUs (AMD EPYC), summing to 39 s.", "BoltzTraP2, band interpolation and Boltzmann transport, 2 runs (6 atoms, 7 bands): 13 s (243 irreducible k-points) and 14 s (98 irreducible k-points) on 4 vCPUs (Intel Xeon).", "Together these used 4.4 vCPU-minutes."]}}